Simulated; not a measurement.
{"formula": "InGa3N4", "space_group": "P-43m", "property": "vacancy", "of": {"defect": "Ga vacancy", "charge": 0}, "method": {"name": "r²SCAN supercell, relaxed in a fixed cell", "program": "dft", "known_error": "In 25 pure metals the vacancy's energy was 0.3 eV from the measured one on average and up to 1.1 eV off, and five vacancies other than O's in compounds with a gap were 0.2 to 1.1 eV too low; no alloy or metallic compound was checked, and of magnetic compounds only two oxides, whose O vacancies were 0.3 and 0.9 eV too high."}, "notes": ["It is in a supercell of 72 atoms that repeats every 10.3 Å.", "In the compound the chemical potential of Ga is at most its element's, and wherever it is lower, the vacancy costs less by as much.", "Only the neutral defect was calculated, though in a crystal with a gap a charged one may cost less.", "The remaining notes are on the crystal's structure and ground state.", "The gap in r²SCAN is typically 20 to 30% too narrow, by our tests."], "values": {"formation_energy_with_its_atom_put_in_its_element_eV": 7.22, "the_same_with_no_atom_moved_eV": 8.05, "element_as": "α-Ga (space group Cmce)", "change_of_net_moment_muB": 3.0}, "structure": {"cell": {"a": 4.623}, "sites": [["In", "1a", 0, 0, 0], ["Ga", "3c", 0, 0.5, 0.5], ["N", "4e", 0.2645, 0.2645, 0.2645]], "relaxed_in": "r²SCAN", "starting_structure": "a calculated one from the Alexandria database"}, "ground_state": {"method": "r²SCAN", "program": "dft", "energy_above_hull_meV_per_atom": 55, "magnetic_order": "none"}, "notes_on_the_results": {"notes": ["Relaxing moves the nearest atoms: 4 N by 0.29 Å outwards on average.", "The crystal's gap in r²SCAN is 1.37 eV, and the vacancy leaves 3.0 empty states in it, about 0.9 eV above the valence band. Its filled levels lie up to about 0.2 eV above the valence band.", "A learned potential (PET-OMat) gave DFT its first guess, and found no other low minimum by pushing the atoms around this vacancy. From the undistorted crystal, DFT reached the same energy. Three further starting structures for DFT had a new bond between two of the vacancy's anions, or one anion moved into the empty site. Those gave no clearly lower form. Also relaxed: the same site from a starting structure with an anion in the empty site, 0.79 eV higher (its largest move is N's 1.97 Å, its shortest new contact is N–N at 1.21 Å and its highest filled level lies about 1.0 eV above the valence band); the same site from a starting structure with bonded anions, 1.61 eV higher (its largest move is N's 1.05 Å, its shortest new contact is N–N at 1.35 Å and its highest filled level lies about 1.1 eV above the valence band); the same site from a starting structure with bonded anions, 2.01 eV higher (its largest move is N's 1.04 Å, its shortest new contact is N–N at 1.38 Å and its highest filled level lies about 0.9 eV above the valence band)."]}, "run_times": {"this_property": ["The learned potential PET-OMat, relaxations of a supercell with a vacancy (71 atoms, 1 defect position): 40 s on 16 vCPUs (AMD EPYC).", "r²SCAN relaxation in a fixed cell, 11 runs (9 k-points): from 27 s (71 atoms, 4 steps) to 97 s (71 atoms, spin-polarised, 10 steps) on 16 vCPUs (AMD EPYC), summing to 10 min.", "r²SCAN single point, 14 runs (71 atoms, spin-polarised): from 29 s (9 k-points) to 1.7 min (3×3×3 k-mesh) on 16 vCPUs (AMD EPYC), summing to 9.9 min.", "r²SCAN single point, 2 runs (8 atoms): 3 s (81 k-points) and 17 s (243 k-points) on 4 vCPUs (Intel Xeon 6975P-C).", "Together these used 5.5 vCPU-hours.", "Its runs, timed or not, include those on the perfect crystal, but not any shared ones behind its element's energy."]}}